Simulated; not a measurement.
{"formula": "Bi2ZnB2O7", "space_group": "Pba2", "property": "relaxed structure and ground state", "method": {"name": "SCAN", "program": "VASP 6.6.1", "in_general": "The crystal is relaxed with density functional theory in VASP, a plane-wave PAW code, using SCAN, a meta-GGA functional, with spin. DFT starts from a learned potential's guess (PET-MAD or PET-OMat) where that lies near the starting structure, and from the starting structure too where the guess goes far. A few collinear magnetic orders are tried wherever a moment survives, and the relaxation keeps the starting symmetry unless such an order lowers it. All this is at 0 K, for perfectly ordered crystals, without zero-point energy, spin–orbit coupling, a Hubbard U or long-range dispersion forces. VASP gives the energies, forces and stresses, and our own optimiser moves the atoms and the cell, with the stress corrected for the finite cutoff.", "caveats": ["Spin–orbit coupling, which is left out, may narrow this gap. In our tests on 266 insulators with bismuth, pooled over methods from PBE and r²SCAN to hybrids and G₀W₀, it took 0.45 eV off the gap in the median, and up to 1.7."]}, "structure": {"cell": {"a": 10.808, "b": 10.977, "c": 4.894}, "sites": [["Bi", "4c", 0.0145, 0.1867, 0], ["Bi", "4c", 0.1796, 0.5309, -0.0015], ["Zn", "4c", 0.241, 0.2586, 0.5095], ["B", "4c", 0.0143, 0.6273, 0.4552], ["B", "4c", 0.1159, 0.9789, 0.4981], ["O", "2a", 0, 0, 0.622], ["O", "2b", 0, 0.5, 0.3645], ["O", "4c", 0.0198, 0.6407, 0.751], ["O", "4c", 0.0872, 0.2987, 0.33], ["O", "4c", 0.1298, 0.6727, 0.3136], ["O", "4c", 0.135, 0.0208, 0.2424], ["O", "4c", 0.1969, 0.9139, 0.6483], ["O", "4c", 0.1998, 0.1733, 0.8415]], "relaxed_in": "SCAN", "starting_structure": "a measured one from the Crystallography Open Database", "before_relaxation": {"space_group": "Pba2", "cell": {"a": 10.823, "b": 11.016, "c": 4.884}, "sites": [["Bi", "4c", 0.0155, 0.1881, 0], ["Bi", "4c", 0.1813, 0.5331, 0.002], ["Zn", "4c", 0.2403, 0.2593, 0.5101], ["B", "4c", 0.0143, 0.626, 0.4534], ["B", "4c", 0.1162, 0.9792, 0.4934], ["O", "2a", 0, 0, 0.6204], ["O", "2b", 0, 0.5, 0.3654], ["O", "4c", 0.0214, 0.6423, 0.7556], ["O", "4c", 0.0863, 0.3003, 0.3263], ["O", "4c", 0.1303, 0.672, 0.3135], ["O", "4c", 0.1362, 0.0229, 0.2442], ["O", "4c", 0.1957, 0.912, 0.6478], ["O", "4c", 0.1997, 0.1749, 0.8457]]}}, "values": {"volume_Å3_per_atom": 12.1, "density_g_per_cm3": 7.06, "formation_energy_eV_per_atom": -1.879, "band_gap_eV": 2.76, "least_direct_gap_eV": 2.93, "magnetic_order": "none"}, "measured": ["Measured at an unlisted temperature: a = 10.823 Å, b = 11.016 Å and c = 4.884 Å (Li et al., Crystal Growth & Design, 2009; COD 4509555). The relaxed volume is 0.3% smaller. In the measured cell, the relaxed fractional coordinates put every atom within 0.04 Å of its measured place."], "notes_on_the_results": {"notes": ["Relaxed Bi₂ZnB₂O₇: space group Pba2, 48 atoms in the primitive cell, 12.10 Å³ per atom, 7.06 g/cm³", "Neighbours: Bi1 has 8 O at 2.15 to 3.07 Å [2 more O at 3.59 to 3.67 Å]. Bi2 has 6 O at 2.18 to 2.66 Å [2 more O at 3.11 to 3.18 Å]. Zn has 4 O (2 at 1.93, 1 at 1.94 and 1 at 1.95 Å) [ZnO₄ tetrahedron, angles 102 to 120°]. B1 has 4 O at 1.46 to 1.51 Å. B2 has 3 O (2 at 1.35 and 1 at 1.41 Å). O1 and O2 have 2 B at 1.41 to 1.47 Å (129 to 145° apart) and 2 Bi at 2.66 to 2.77 Å. O3 has 1 B at 1.46 Å and 2 Bi at 2.28 and 2.43 Å. O4 has 1 B at 1.50 Å, 1 Zn at 1.93 Å (B–O–Zn 125°) and 1 Bi at 2.18 Å. O5 has 1 B at 1.51 Å, 1 Zn at 1.94 Å (B–O–Zn 122°) and 2 Bi at 2.26 and 2.68 Å. O6 has 1 B at 1.35 Å and 3 Bi (1 at 2.34, 1 at 2.53 and 1 at 3.03 Å). O7 has 1 B at 1.35 Å, 1 Zn at 1.95 Å (B–O–Zn 120°) and 1 Bi at 2.52 Å. O8 has 1 Zn at 1.93 Å and 2 Bi at 2.15 and 2.18 Å. The shortest Bi–B distance is 3.04 Å, Bi–Zn 3.52 Å and Bi–Bi 3.72 Å.", "Formation energy: −1.879 eV per atom, from rhombohedral Bi (space group R-3m), hcp Zn (space group P6_3/mmc), α-rhombohedral B (space group R-3m) and O₂ molecules.", "Magnetism: no moments survive from a start with parallel spins.", "Band gap (SCAN): 2.76 eV, indirect, from Γ to the zone-boundary point k = (0, 0, 0.5). The least direct gap is 2.93 eV, at the zone-boundary point k = (0, 0, 0.5). Spin–orbit coupling, which is left out, may narrow this gap. In our tests on 266 insulators with bismuth, pooled over methods from PBE and r²SCAN to hybrids and G₀W₀, it took 0.45 eV off the gap in the median, and up to 1.7. Here k is in the reciprocal axes of the conventional cell."]}, "run_times": {"this_calculation": ["The learned potential PET-MAD, first guess at the structure, which DFT may not use (48 atoms): 22 s on 4 vCPUs (AMD EPYC).", "VASP, SCAN single point, 2 runs (48 atoms): 13 min (8 k-points, spin-polarised, light settings) and 22 min (32 k-points) on 16 vCPUs (AMD EPYC).", "The learned potential PET-OMat, finite-difference Hessian to precondition DFT's relaxation (48 atoms): 18 s on 4 vCPUs (AMD EPYC).", "VASP, SCAN relaxation (48 atoms, 8 k-points, 4 steps): 31 min on 16 vCPUs (AMD EPYC).", "VASP, SCAN single point with band energies (48 atoms, 24 k-points, bands at 70 k-points): 44 min on 16 vCPUs (Intel Xeon).", "Together these used 29 vCPU-hours."]}}